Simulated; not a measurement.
{"formula": "Ba3Lu2O5Se", "space_group": "P4/mmm", "property": "band gap under pressure", "method": {"name": "r²SCAN, from cells of slightly less and more volume with the shape and atoms relaxed, at 0 K", "program": "dft", "known_error": "In our tests of r²SCAN on nine mostly stiff crystals without moments, the gap's dE/d ln V was on average 1.0 eV from the measured one and its dE/dP 7 meV per GPa, though a soft crystal's error per GPa can be many times that."}, "notes": ["The remaining notes are on the crystal's structure and ground state.", "The gap in r²SCAN is typically 20 to 30% too narrow, by our tests."], "caution": "Some of these results are doubtful; see the notes after them.", "structure": {"cell": {"a": 4.326, "c": 11.508}, "sites": [["Ba", "1a", 0, 0, 0], ["Ba", "2g", 0, 0, 0.3451], ["Lu", "2h", 0.5, 0.5, 0.1802], ["O", "1c", 0.5, 0.5, 0], ["O", "4i", 0, 0.5, 0.2031], ["Se", "1d", 0.5, 0.5, 0.5]], "relaxed_in": "r²SCAN", "starting_structure": "a calculated one, made by putting other elements into a structure from the Materials Project or the Crystallography Open Database and relaxing it with the learned potential PET-OMat"}, "values": {"gap_slope_with_pressure_meV_per_GPa": null, "gap_slope_with_log_volume_eV": null, "least_direct_gap_slope_with_log_volume_eV": null, "hydrostatic_bulk_modulus_GPa": 73.9}, "ground_state": {"method": "r²SCAN", "program": "dft", "energy_above_hull_meV_per_atom": 0, "band_gap_eV": 3.08, "magnetic_order": "none"}, "notes_on_the_results": {"notes": ["With 2% less and more volume (steps of 0.02 in ln V), and the shape and atoms relaxed, the pressure changes by +1.54 and −1.41 GPa, which is a bulk modulus of 73.9 GPa. Each 1% of volume changes a by 0.18% and c by 0.63%.", "The r²SCAN gap changes by +68 meV when squeezed and by −78 meV when stretched. Those make no single slope. The squeezed side alone gives a dE/d ln V of −3.41 eV and the stretched side −3.92, and neither counts as a result.", "The least direct gap changes by +68 meV when squeezed and by −78 meV when stretched. Those make no single slope. The squeezed side alone gives a dE/d ln V of −3.41 eV and the stretched side −3.92, and neither counts as a result."]}, "run_times": {"this_property": ["r²SCAN relaxation in a fixed cell, 5 runs (11 atoms, 196 k-points): from 10 s (2 steps) to 22 s (5 steps) on 16 vCPUs (Intel Xeon), summing to 70 s.", "r²SCAN single point with band energies, 3 runs (11 atoms, 50 k-points, bands at 30 k-points): 14 to 16 s each on 4 vCPUs (Intel Xeon), summing to 45 s.", "Together these used 22 vCPU-minutes."]}}